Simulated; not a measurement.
{"formula": "SrNpHfO6", "space_group": "P-31c", "property": "magnetic ground state among collinear orders", "method": {"name": "r²SCAN+U (U = 1 eV on Np)", "program": "dft", "known_error": "Our tests don't give its error for the magnetic order of a compound of Np or Pu, and it can choose the wrong order, or give one to a crystal that really has none."}, "notes": ["The moments are spins alone, and a site's is that within a sphere whose radius is about 0.4 of its atom's shortest bond.", "The values with spin–orbit coupling rest on a further run, with no atom moved and the spins started along c. All the others leave it out. A small change in an actinide's spin doesn't show that the coupling matters little.", "The moments on neptunium are the spins alone, without the orbital moment, which opposes the spin and is usually as large or larger. The real moments on neptunium, and their order, may be quite different, or they may vanish.", "With spin–orbit coupling a gap in r²SCAN+U is usually too narrow, so it needn't be nearer the real one than the gap without."], "caution": "Some of these results are doubtful; see the notes after them.", "structure": {"cell": {"a": 5.601, "c": 10.348}, "sites": [["Sr", "2b", 0, 0, 0], ["Np", "2c", "1/3", "2/3", 0.25], ["Hf", "2d", "2/3", "1/3", 0.25], ["O", "12i", 0.0026, 0.3724, 0.1449]], "relaxed_in": "r²SCAN+U (U = 1 eV on Np)", "starting_structure": "a calculated one from the Alexandria database"}, "values": {"magnetic_order": "ferromagnetic", "kind_of_order_is_decided_in_this_method": false, "net_moment_μB_per_formula_unit": 1.0, "magnetisation_T": 0.083, "site_moments_μB": {"Np": 1.05, "O": -0.05}, "with_spin_orbit": {"sizes_of_spin_moments_μB": {"Np": 0.97}, "net_spin_moment_μB_per_formula_unit": 0.94}, "without_it_on_the_same_k_points": {"sizes_of_spin_moments_μB": {"Np": 1.05}, "net_spin_moment_μB_per_formula_unit": 1.0}, "list_of_orders": [{"order": "parallel spins", "energy_meV_per_magnetic_atom": 0}, {"order": "spins opposed in 2/3 of the Np–Np pairs at 5.60 Å and 1/3 at 6.10 Å", "energy_meV_per_magnetic_atom": 0.0}, {"order": "spins opposed in 2/3 of the Np–Np pairs at 5.60 Å and half at 6.10 Å", "energy_meV_per_magnetic_atom": 0.0}, {"order": "spins opposed in none of the Np–Np pairs at 5.60 Å and half at 6.10 Å", "energy_meV_per_magnetic_atom": 0.1}]}, "ground_state": {"method": "r²SCAN+U", "program": "dft", "energy_above_hull_meV_per_atom": 85}, "notes_on_the_results": {"notes": ["By their coarse meshes of k-points, the list's energies can be several meV off.", "The lowest orders that were compared lie within 1 meV per magnetic atom of each other, so in this method the crystal would order only below about 10 K, if at all, unless other pairs of spins couple more strongly.", "The magnetic order is undecided, since the lowest states are too close to rank with confidence. One of them has opposed spins and no net moment, and the values are for another.", "This is the lowest state found from seven collinear starts. The list's distances and energies, per Np, are from rougher runs with fewer k-points, on the structure relaxed from parallel spins. The gap depends on the order: in r²SCAN+U and on the same k-points, another state, with opposed spins and no net moment, has a gap that is 0.10 eV wider. The list leaves out further states, from +0.1 up.", "The electrons with a U may settle in several states, and this is the lowest that a search found in this cell."]}}